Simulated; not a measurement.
{"step": "Al(C2H5)3Cl* + ScCp2* → Sc(C2H5)Cp2* + Al(C2H5)2Cl*", "abbreviations": {"Cp": "cyclopentadienyl, C5H5"}, "face": "Al₃Sc(111)", "about": "Part of a network of reactions for the thermal atomic layer deposition of Al3Sc on itself. The slab was cut from the crystal at rev-vdW-DF2's lattice (a = 4.094 Å), and is 7.3 Å thick, with its lowest 50% of atoms held and Al and Sc outermost. In rev-vdW-DF2 it had the lowest surface energy of 9 endings of 5 low-index faces that aren't polar, each in its smallest cell, at chemical potentials midway between those of the film's equilibria with its two neighbouring solids. In rev-vdW-DF2's tests of this slab with Cl, CO and an adatom, a finer k-mesh than the energies' moved an energy of adsorption by up to 0.03 eV (2.3%), a wider cell (where the site was the same) by 0.04 eV (2.8%), and more held layers by 0.11 eV (7.6%), where the percentages are of those energies' mean size.", "method": "Plane-wave PAW DFT in our DFT code. rev-vdW-DF2 made the structures and vibrations, from starts that learned potentials proposed, and r²SCAN+rVV10, optB88-vdW and RPBE are single points on those structures. optB88-vdW is close kin to rev-vdW-DF2, so their agreement shows little, and RPBE has no dispersion, so it binds large fragments too weakly. A star marks what is adsorbed. Each fragment is alone in its cell on a clean face, where a film that grows is crowded and rough. Energies are electronic, with no zero-point energy unless they say so. The slab is Al84Sc28, with its lowest 56 atoms held, in a cell of 2.03 nm² by 27.5 Å, with a dipole correction. Its k-mesh is 2×2 shifted for structures and 2×2 shifted for energies, which are extrapolated from a Gaussian smearing of 0.2 eV. Each energy had a search for lower electronic states. rev-vdW-DF2's also tested for a magnet, and the other methods have spin only where it found one. Wavenumbers are with the slab held still, so by the reduced mass the stretch of a bond to one of its atoms is too low, by up to about half where that atom is much the lighter. Reactants and products are each at their lowest found, and apart, from runs that aren't among those timed here. Atoms count as bonded within 1.22 times the sum of their covalent radii plus 0.1 Å, and hollows of different stacking aren't told apart.", "search": "The learned potential PET-MAD began 54 scans and 120 guesses with the bonds half made, and refined the lowest, which it also tried at 72 other places. Another learned potential climbed from 32 copies of the lowest tops. DFT tried 2 of the lowest paths, and a lower one may exist. Moves between sites and conformers are taken to be faster than the step. One calculator jumped between all these structures, which is the likely cause of any warning on its trajectory's energy. This is a second and harder search, whose top is given in place of the first one's.", "known_errors": ["Against 15 barriers of small molecules on Ru, Rh, Ir and NiAl, derived from measurements (three are those of functionals that match molecular beams, one of them RPBE), the mean absolute error was 0.41 eV (46% of the mean size) in rev-vdW-DF2, 0.50 (55%) in r²SCAN+rVV10, 0.35 (39%) in optB88-vdW and 0.16 (18%) in RPBE. On average rev-vdW-DF2 put the 7 from the gas 0.56 eV (77%) too low, the 5 splittings on the surface 0.29 eV (31%) too low and the 3 recombinations 0.28 eV (22%) too high. In rev-vdW-DF2, 29 differences between them of over 0.2 eV (0.87 on average) were 58% off, and 86% had the right sign. So rev-vdW-DF2 missed our pass mark (0.2 eV and 25%, with differences under 50% off and 85% right in sign). RPBE met it. Trends between faces are barely tested. No measured case had a halogen, a precursor or a large ligand, or was on Mo or a silicide.", "In all 26 whole reactions that were checked against tabulated enthalpies (of metal halides, carbonyls and RuO₄), all four methods put the way from the gaseous precursor to the film too far uphill, by a mean 1.6 to 1.9 eV a molecule (47% to 57% of the mean size). Their spread doesn't show this error, and how it's shared among the steps is unknown.", "A random 162 steps were searched again on PET-MAD alone, about three times as hard and from another seed. In rev-vdW-DF2 its top was over 0.1 eV lower (about 14% of a typical barrier) in 24, and that much higher in 11. Only 10 of the lower ones were converged saddles that lead to the products, and those were at most 0.5 eV lower.", "As a test of the program alone, VASP made r²SCAN+rVV10 single points on the same structures for 1099 steps of smaller fragments without spin. Its barriers differed from our DFT code's by a mean 0.004 eV (0.6% of their mean size), and by at most 0.03."], "outcome": "The top is a saddle that was converged on DFT's forces, with a negative curvature along its mode. DFT relaxations from its two sides gave the structures before and after it. Those could stop at 0.05 eV/Å, so either may be a shelf and no true minimum.", "top_above_the_reactants_eV": {"rev-vdW-DF2": 0.72, "r²SCAN+rVV10": 0.71, "optB88-vdW": 0.66, "RPBE": 0.94, "range": "0.28 eV, 37% of their mean size (0.06 eV without RPBE)"}, "reaction_energy_eV": {"rev-vdW-DF2": -0.24, "r²SCAN+rVV10": -0.3, "optB88-vdW": -0.23, "RPBE": -0.02, "range": "0.28 eV, 142% of their mean size (0.07 eV without RPBE)", "signs": "too near zero to tell"}, "rates": {"about": "By transition-state theory, at kT/h over the highest in free energy of the top and the two sides, with no tunnelling, diffusion or count of equivalent paths. Where two fragments meet, a constant is per site, and is to be multiplied by both coverages. The adsorbate's atoms vibrate harmonically on a rigid slab, with imaginary modes and those under 50 cm⁻¹ raised to that, which understates the entropy of what is loosely bound.", "°C": [200, 300, 400], "forward": {"rev-vdW-DF2_zero_point_change_to_the_top_eV": 0.03, "rev-vdW-DF2_prefactor_over_the_top_at_300_°C_per_s": "1.7e+11", "log10_rate_constant_per_s": {"rev-vdW-DF2": [3.4, 4.7, 5.6], "r²SCAN+rVV10": [3.4, 4.8, 5.7], "optB88-vdW": [3.9, 5.2, 6.1], "RPBE": [1.0, 2.7, 4.0], "range": [2.9, 2.5, 2.1], "range_without_RPBE": [0.5, 0.5, 0.5]}}, "backward": {"rev-vdW-DF2_zero_point_change_to_the_top_eV": 0.03, "rev-vdW-DF2_prefactor_over_the_top_at_300_°C_per_s": "2.3e+12", "log10_rate_constant_per_s": {"rev-vdW-DF2": [1.9, 3.7, 5.0], "r²SCAN+rVV10": [1.3, 3.3, 4.6], "optB88-vdW": [2.6, 4.3, 5.5], "RPBE": [1.9, 3.7, 5.0], "range": [1.3, 1.0, 0.9], "range_without_RPBE": [1.3, 1.0, 0.9]}}}, "in_rev-vdW-DF2": {"apart": {"Al(C2H5)3Cl*": "C to 1 Sc; H to 1 Sc; Cl to 1 Al and 1 Sc", "ScCp2*": "Sc to 3 Al and 1 Sc; C to 1 Sc (×5)", "Al(C2H5)2Cl*": "Al to 2 Al and 1 Sc; Cl to 1 Sc", "Sc(C2H5)Cp2*": "Sc to 2 Al and 1 Sc; C to 1 Al; C to 1 Sc (×2); H to 1 Sc"}, "along_the_path": {"before": {"eV_against_the_top_on_the_structures_mesh": -0.65, "parting_Al1–C16_Å": 2.06, "forming_C16–Sc24_Å": 2.95, "bonded": "Cl to 1 Sc; Sc to 1 Al; C to 1 Sc; H to 1 Sc"}, "top": {"eV_against_the_top_on_the_structures_mesh": 0.0, "parting_Al1–C16_Å": 2.57, "forming_C16–Sc24_Å": 2.69, "bonded": "C to 1 Al; Cl to 1 Sc; Sc to 2 Al and 1 Sc; C to 1 Sc; H to 1 Sc"}, "after": {"eV_against_the_top_on_the_structures_mesh": -0.96, "parting_Al1–C16_Å": 5.16, "forming_C16–Sc24_Å": 2.7, "bonded": "Al to 1 Al and 1 Sc; C to 1 Al; C to 1 Sc (×2); Cl to 1 Sc; Sc to 2 Al and 1 Sc; H to 1 Sc"}}, "at_the_top": {"bonds_to_the_slab_Å": {"C16–Al(s)": [2.44], "Cl23–Sc(s)": [2.71], "Sc24–Al(s)": [3.16, 3.26], "Sc24–Sc(s)": [3.67], "C27–Sc(s)": [2.74], "H28–Sc(s)": [2.16]}, "own_bonds_Å": {"Al1–C2": 1.97, "C2–C5": 1.54, "Al1–C9": 1.97, "C9–C12": 1.54, "C16–C19": 1.53, "Al1–Cl23": 2.26, "C16–Sc24": 2.69, "Sc24–C25": 2.5, "Sc24–C27": 2.49, "C25–C27": 1.42, "Sc24–C29": 2.52, "C27–C29": 1.43, "Sc24–C31": 2.52, "C29–C31": 1.41, "Sc24–C33": 2.49, "C25–C33": 1.41, "C31–C33": 1.42, "Sc24–C35": 2.52, "Sc24–C37": 2.52, "C35–C37": 1.42, "Sc24–C39": 2.52, "C37–C39": 1.42, "Sc24–C41": 2.51, "C39–C41": 1.41, "Sc24–C43": 2.49, "C35–C43": 1.42, "C41–C43": 1.42}, "bader_charge_e": -0.56, "bader_charges_e": {"Al1": 2.21, "C2": -0.68, "C5": 0.02, "C9": -0.65, "C12": 0.03, "C16": -0.63, "C19": -0.04, "Cl23": -0.84, "Sc24": 1.6, "C25": -0.14, "C27": -0.27, "C29": -0.14, "C31": -0.11, "C33": -0.15, "C35": -0.16, "C37": -0.15, "C39": -0.15, "C41": -0.13, "C43": -0.15}, "work_function_eV": {"clean": 4.43, "with_it": 3.83}, "d_band_centre_of_the_bonded_atoms_when_clean_eV": 1.96, "largest_move_of_a_slab_atom_Å": 0.34, "wavenumbers_cm-1": "72i 34 40 42 47 60 71 77 81 85 87 96 100 102 110 114 121 129 141 165 182 188 189 193 214 223 236 243 244 249 261 285 309 315 333 344 358 539 577 592 596 598 600 633 651 657 726 764 776 786 795 816 825 827 827 832 849 850 856 881 894 900 914 922 933 938 970 971 974 984 1000 1013 1031 1035 1041 1047 1055 1061 1128 1130 1140 1174 1175 1213 1220 1222 1243 1315 1334 1345 1359 1359 1364 1366 1369 1380 1401 1417 1423 1426 1427 1430 1438 1445 1451 1460 1472 2783 2788 2796 2827 2884 2896 2910 2911 2926 2932 2952 2962 2965 2978 2984 2993 3086 3112 3115 3119 3128 3135 3137 3148 3151", "structure_Å": "Al1 0.00 0.00 3.75; C2 -1.71 0.96 3.56; H3 -1.81 1.43 2.57; H4 -1.71 1.79 4.29; C5 -2.92 0.05 3.81; H6 -3.87 0.60 3.71; H7 -2.91 -0.41 4.81; H8 -2.96 -0.78 3.08; C9 0.81 -0.32 5.52; H10 1.60 -1.10 5.45; H11 1.32 0.59 5.88; C12 -0.26 -0.76 6.54; H13 -0.75 -1.70 6.22; H14 -1.04 0.00 6.66; H15 0.17 -0.95 7.54; C16 1.81 1.39 2.57; H17 1.36 0.51 2.07; H18 2.25 1.10 3.55; C19 0.98 2.67 2.61; H20 0.68 3.00 3.62; H21 0.01 2.54 2.06; H22 1.51 3.53 2.16; Cl23 -0.03 -1.98 2.66; Sc24 4.46 1.45 3.00; C25 3.92 -0.94 3.46; H26 2.94 -1.35 3.20; C27 5.05 -0.93 2.59; H28 5.15 -1.60 1.72; C29 6.15 -0.39 3.32; H30 7.17 -0.29 2.94; C31 5.69 -0.05 4.60; H32 6.30 0.39 5.39; C33 4.31 -0.37 4.69; H34 3.68 -0.22 5.56; C35 5.43 3.77 3.18; H36 6.07 4.17 2.40; C37 4.03 3.92 3.31; H38 3.39 4.48 2.63; C39 3.63 3.29 4.52; H40 2.63 3.25 4.92; C41 4.79 2.75 5.13; H42 4.81 2.21 6.07; C43 5.90 3.03 4.30; H44 6.94 2.75 4.48; Al(s) 2.77 1.42 0.33; Sc(s) -0.48 -2.28 0.01; Sc(s) 4.99 -0.44 -0.10; Al(s) 5.50 2.39 0.06"}}, "notes": ["Whatever has over nine atoms other than H is in a wider cell than the rest. Each energy is taken against its own cell's clean slab."], "run_times": ["a search for a fragment's poses with the learned potential PET-MAD (135 atoms): 3,024 s on 16 vCPUs (Intel Xeon).", "a search for a step's saddles with the learned potential PET-MAD (156 atoms): 12,391 s on 16 vCPUs (AMD EPYC 9755).", "rev-vdW-DF2 search for a saddle and its ends in our DFT code, with the learned potential PET-MAD choosing the steps (156 atoms): 2,791 s on 16 vCPUs (Intel Xeon 6975P-C).", "rev-vdW-DF2 relaxation of a slab in our DFT code (112 atoms): 53 s on 16 vCPUs (AMD EPYC).", "rev-vdW-DF2 single point on a slab in our DFT code, with a search for lower electronic states, 3 runs (112 to 156 atoms): 47 to 405 s each on 16 vCPUs (AMD EPYC, Intel Xeon 6975P-C).", "r²SCAN+rVV10 single point on a slab in our DFT code, with a search for lower electronic states, 2 runs (112 to 156 atoms): 153 to 349 s each on 16 vCPUs (AMD EPYC, AMD EPYC 9755).", "optB88-vdW single point on a slab in our DFT code, with a search for lower electronic states, 2 runs (112 to 156 atoms): 37 to 127 s each on 16 vCPUs (AMD EPYC, AMD EPYC 9755).", "RPBE single point on a slab in our DFT code, with a search for lower electronic states, 2 runs (112 to 156 atoms): 37 to 60 s each on 16 vCPUs (AMD EPYC, Intel Xeon 6975P-C).", "searches for saddles and their ends with a learned potential, and not DFT (156 atoms): 33 s on one shared H100.", "rev-vdW-DF2 force constants of an adsorbate by finite differences in our DFT code, 8 runs (156 atoms): 1,455 to 2,949 s each on 16 vCPUs (AMD EPYC 9755, Intel Xeon 6975P-C, Intel Xeon Platinum 8488C)."]}